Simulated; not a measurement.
{"formula": "Li3MnAsO6", "space_group": "C2", "property": "effective masses", "method": {"name": "r²SCAN+U without spin–orbit coupling or phonons, as the bare bands' conductivity masses, averaged over each edge's carriers at 300 K", "program": "The DFT code and BoltzTraP2 26.3.1"}, "notes": ["A carrier's mass is the harmonic mean over directions.", "The distance to the next band is the least at one k-point, among the states within 0.1 eV of the edge.", "The moments are held in their order, which a real crystal may have lost at 300 K. Another order, even of nearly the same energy, can halve or double a heavy mass.", "These masses can depend strongly on the U, and with the same U two codes differed by a quarter in one of our tests. Real carriers in such a crystal may hop as small polarons, which are left out.", "The remaining notes are on the crystal's structure and ground state.", "In our tests on oxides, the gap in r²SCAN with a U missed measured ones by 0.5 eV on average, and was about as often too wide as too narrow.", "r²SCAN+U can choose the wrong magnetic order, or give one to a crystal that really has none."], "caution": "Some of these results are doubtful; see the notes after them.", "structure": {"cell": {"a": 4.841, "b": 8.598, "c": 5.022, "beta": 106.92}, "sites": [["Li", "2a", 0, 0, 0], ["Li", "2a", 0, 0.3207, 0], ["Li", "2b", 0, 0.1608, 0.5], ["Mn", "2b", 0, 0.8246, 0.5], ["As", "2b", 0, 0.4966, 0.5], ["O", "4c", 0.2122, 0.6543, 0.7074], ["O", "4c", 0.2369, 0.3492, 0.7164], ["O", "4c", 0.2497, 0.4759, 0.2842]], "relaxed_in": "r²SCAN+U (U = 1.7 eV on Mn)", "starting_structure": "a calculated one from the Open Quantum Materials Database"}, "values": {"electron_mass_mₑ": 9.4, "electron_masses_by_direction_mₑ": {"along a": 4.8, "along b": 16, "normal to the ab plane": 20}, "electron_density_of_states_mass_mₑ": 12, "effective_density_of_conduction_states_at_300_K_per_cm3": 1.1e+21, "distance_to_the_next_conduction_band_of_its_spin_eV": 0.13, "hole_mass_mₑ": 9.3, "hole_masses_by_direction_mₑ": {"at 12° from the normal to the ab plane": 6.2, "along b": 8.8, "at 12° from a": 22}, "hole_density_of_states_mass_mₑ": 9.6, "effective_density_of_valence_states_at_300_K_per_cm3": 7.4e+20, "distance_to_the_next_valence_band_of_its_spin_eV": 0.06}, "ground_state": {"method": "r²SCAN+U", "program": "dft", "energy_above_hull_meV_per_atom": 60, "magnetic_order": "antiferromagnetic"}, "notes_on_the_results": {"notes": ["The magnetic cell is twice as large as the crystal's primitive cell. That folds the bands, so the next band can be the same one, brought from another wavevector."], "on_the_method": {"known_error": "We have no test on magnets or on bands as narrow as its electrons' and holes', whose masses depend strongly on the functional and the U, and whose real carriers often hop as small polarons."}}, "run_times": {"this_property": ["r²SCAN+U single point with band energies, 6 runs (22 atoms, 256 k-points, spin-polarised): from 44 s (bands at 19 k-points) to 1.9 min (bands at 320 k-points) on 16 vCPUs (Intel Xeon), summing to 8.1 min.", "BoltzTraP2, band interpolation and Boltzmann transport (22 atoms, 18 bands, 371 irreducible k-points): 13 s on 4 vCPUs (AMD EPYC).", "Together these used 2.2 vCPU-hours."]}}